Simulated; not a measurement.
{"formula": "C16H20N10O4S2Zn", "space_group": "P-1", "property": "Bader charges", "method": {"name": "r²SCAN+rVV10, with Bader's analysis of the density", "program": "our DFT code", "known_error": "In our tests on over 100 crystals, our DFT code's and VASP's mean charges of an element differed by 0.01 e in the median, and by about 0.3 e at most, in perchlorates, where our DFT code's match a calculation with all the electrons."}, "notes": ["Sites are numbered by element in the order of the structure's list, and are given only where an element's atoms differ by 0.05 e or more.", "A Bader charge is not an oxidation state: in a salt it's usually smaller, and in an alloy it also counts how the atoms share the space.", "Our own script averages the atoms' charges, and gives any maximum of the density on a bond between two like atoms of a non-metal or metalloid to those atoms.", "The remaining notes are on the crystal's structure and ground state.", "In a crystal of molecules, the gap in r²SCAN+rVV10 was typically 35 to 45% narrower than by G₀W₀ in our tests."], "values": {"mean_charges_e": {"Zn": 1.4, "C": 0.53, "O": -1.26, "N": -1.15, "H": 0.32, "S": 0.13}, "charges_of_unlike_sites_e": {"C1": 2.03, "C2": 0.52, "C3": -0.02, "C4": 0.53, "C5": 0.55, "C6": -0.02, "C7": 0.01, "C8": 0.65, "N1": -1.3, "N2": -1.34, "N3": -0.88, "N4": -1.43, "N5": -0.8, "H1": 0.1, "H2": 0.47, "H3": 0.07, "H4": 0.52, "H5": 0.64, "H6": 0.47, "H7": 0.6, "H8": 0.11, "H9": 0.11, "H10": 0.11}, "mean_basin_volumes_Å3": {"Zn": 9.2, "C": 9.1, "O": 17.3, "N": 14.9, "H": 4.4, "S": 32.4}}, "structure": {"cell": {"a": 6.502, "b": 9.122, "c": 10.105, "alpha": 67.22, "beta": 80.35, "gamma": 73.49}, "sites": [["Zn", "1a", 0, 0, 0], ["C", "2i", 0.0701, 0.2105, 0.3417], ["C", "2i", 0.1058, 0.7157, 0.2946], ["C", "2i", 0.1969, 0.6251, 0.4257], ["C", "2i", 0.2662, 0.2767, 0.9294], ["C", "2i", 0.3141, 0.8992, 0.2384], ["C", "2i", 0.3482, 0.6773, 0.4654], ["C", "2i", 0.4135, 0.8159, 0.3682], ["C", "2i", 0.4224, 0.1231, 0.603], ["O", "2i", 0.0742, 0.8464, 0.6738], ["O", "2i", 0.242, 0.8555, 0.8952], ["N", "2i", 0.1221, 0.3463, 0.2459], ["N", "2i", 0.1603, 0.853, 0.2027], ["N", "2i", 0.1813, 0.1325, 0.4629], ["N", "2i", 0.188, 0.1674, 0.951], ["N", "2i", 0.3316, 0.1967, 0.483], ["H", "2i", 0.0162, 0.3201, 0.7387], ["H", "2i", 0.0459, 0.4036, 0.1539], ["H", "2i", 0.1493, 0.5144, 0.4964], ["H", "2i", 0.1409, 0.0288, 0.5395], ["H", "2i", 0.1829, 0.8238, 0.8297], ["H", "2i", 0.2514, 0.3788, 0.2582], ["H", "2i", 0.3354, 0.7579, 0.958], ["H", "2i", 0.3596, 1.0079, 0.1605], ["H", "2i", 0.3801, 0.0148, 0.6862], ["H", "2i", 0.4153, 0.6129, 0.5695], ["S", "2i", 0.3725, 0.4286, 0.9009]], "relaxed_in": "r²SCAN+rVV10", "starting_structure": "a measured one from the Crystallography Open Database"}, "ground_state": {"method": "r²SCAN+rVV10", "program": "our DFT code", "energy_above_hull_meV_per_atom": 201, "magnetic_order": "none"}, "notes_on_the_results": {"notes": ["The remaining notes are on the crystal's structure and ground state.", "Its volume ends 5% smaller than in the measured structure from which it began. The calculation leaves out thermal and zero-point expansion."]}, "run_times": {"this_property": ["Our DFT code, r²SCAN+rVV10 single point with Bader charges (53 atoms, 72 k-points): 39 s on 16 vCPUs (AMD EPYC)."]}}